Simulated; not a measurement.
{"formula": "SrAgScSe3", "space_group": "C2/m", "property": "Bader charges", "method": {"name": "r²SCAN, with Bader's analysis of the density", "program": "our DFT code", "known_error": "In our tests on over 100 crystals, our DFT code's and VASP's mean charges of an element differed by 0.01 e in the median, and by about 0.3 e at most, in perchlorates, where our DFT code's match a calculation with all the electrons."}, "notes": ["Sites are numbered by element in the order of the structure's list, and are given only where an element's atoms differ by 0.05 e or more.", "A Bader charge is not an oxidation state: in a salt it's usually smaller, and in an alloy it also counts how the atoms share the space.", "Our own script averages the atoms' charges, and gives any maximum of the density on a bond between two like atoms of a non-metal or metalloid to those atoms.", "The remaining notes are on the crystal's structure and ground state.", "r²SCAN puts Cu's and Ag's filled d levels too high, so such a compound's gap is typically 0.6 to 1.1 eV too narrow, and can close."], "values": {"mean_charges_e": {"Ag": 0.28, "Sr": 1.52, "Sc": 1.82, "Se": -1.21}, "charges_of_unlike_sites_e": {"Se1": -1.18, "Se2": -0.97, "Se3": -1.29, "Se4": -1.26}, "mean_basin_volumes_Å3": {"Ag": 21.2, "Sr": 19.3, "Sc": 11.2, "Se": 32.0}}, "structure": {"cell": {"a": 17.637, "b": 4.015, "c": 8.555, "beta": 102.65}, "sites": [["Ag", "4i", 0.0267, 0, 0.712], ["Sr", "4i", 0.3663, 0, 0.9274], ["Sc", "4i", 0.3335, 0, 0.415], ["Se", "2a", 0, 0, 0], ["Se", "2d", 0, 0.5, 0.5], ["Se", "4i", 0.1745, 0, 0.3711], ["Se", "4i", 0.1831, 0, 0.8108]], "relaxed_in": "r²SCAN", "starting_structure": "a calculated one from the Open Quantum Materials Database"}, "ground_state": {"method": "r²SCAN", "program": "our DFT code", "energy_above_hull_meV_per_atom": 37, "magnetic_order": "none"}, "run_times": {"this_property": ["Our DFT code, r²SCAN single point with Bader charges (12 atoms, 162 k-points): 36 s on 4 vCPUs (AMD EPYC)."]}}